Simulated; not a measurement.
{"formula": "Sr2NiRhO6", "space_group": "I4/m", "property": "lattice thermal conductivity", "of": {"temperature_K": 600}, "method": {"name": "the phonons' Boltzmann equation with three-phonon, four-phonon and isotope scattering but none by spins, and wave-like tunnelling between branches, on forces from r²SCAN+U", "program": "The DFT code, phono3py 4.13 and FourPhonon 1.3, with our own scripts for the force constants", "known_error": "In our tests near 300 K, some in PBEsol, crystals that were too anharmonic for this method or had imaginary modes came out at 0.3 to 4 times the measured value."}, "notes": ["The crystal is taken as perfectly ordered, and any mixing of its elements on one kind of site, as in a solid solution, would usually lower the conductivity, and greatly if their masses differ widely.", "An element's sites are numbered in the order in which the structure lists them.", "Wavevectors q are in the reciprocal axes of the conventional cell.", "The remaining notes are on the crystal's structure and ground state.", "r²SCAN+U can choose the wrong magnetic order, or give one to a crystal that really has none."], "caution": "Some of these results are doubtful; see the notes after them.", "values": {"conductivity_W_per_m_K": null}, "structure": {"cell": {"a": 5.5, "c": 7.932}, "sites": [["Sr", "4d", 0, 0.5, 0.25], ["Ni", "2a", 0, 0, 0], ["Rh", "2b", 0, 0, 0.5], ["O", "4e", 0, 0, 0.257], ["O", "8h", 0.2156, 0.2962, 0]], "relaxed_in": "r²SCAN+U (U = 2.4 eV on Ni)", "starting_structure": "a calculated one from the Alexandria database"}, "ground_state": {"method": "r²SCAN+U", "program": "dft", "energy_above_hull_meV_per_atom": 0, "magnetic_order": "antiferromagnetic"}, "notes_on_the_results": {"notes": ["The conductivity isn't settled, since at 600 K the calculated widths of its phonons are on average 10.1% of their frequencies, and we trust this perturbation theory only up to 8%. The fitted force constants give no imaginary phonon.", "The solution itself came to 1.42 W/(m K), as a mean over directions. That and the figures below may be far off, and count as no values. In our tests, crystals that were too anharmonic mostly came out at 0.4 to 0.9 times their measured conductivities, but CuI at 4 times. The force constants were fitted to the forces in 32 randomly displaced supercells, with Born charges found by perturbation theory with PBEsol+U, on the crystal as relaxed in that, with a U of 6.2 eV on Ni and 3.5 eV on Rh.", "By direction, the solution came to 1.34 W/(m K) in the plane of a and b, and 1.57 along c.", "The forces are those of the antiferromagnetic state that was calculated, at 0 K. Its spins then have less symmetry than the crystal, so the fit averages the force constants over their domains, and misses the harmonic forces by 4.8%. Heat that the spins carry is left out, and so is their scattering of phonons. That scattering would lower the lattice's part, above all where the spins are disordered. In our test at 300 K, MnF₂, MnO and MnTe, and NiO and Fe₂O₃ with a U, came out at 0.7 to 1.4 times their measured conductivities, but Cr₂O₃ at 3.4 times.", "The heat capacity is 3.26 MJ/(m³ K). In displacements as large as classical thermal motion's, the cubic forces are 24% of the harmonic ones. The strongest bonds set that figure, which says little of a loosely held atom. Over all the modes, most of which carry little heat, the phonons' widths are on average 10.1% of their frequencies. Four-phonon collisions make 29% of the scattering of those that carry the heat.", "Half of the heat is carried by phonons below 96 cm⁻¹, and nine tenths below 549, in a spectrum that reaches 701 and whose widest gap runs from 427 to 506. Half is carried by free paths of over 0.94 nm, in modes that hold 4.9% of the heat capacity. Half is carried by phonons that are faster than 2.4 km/s, and half by those that live longer than 0.52 ps. These medians follow whichever modes still carry the heat, so more scattering can raise them.", "By frequency, in steps of 100 cm⁻¹ from zero, the shares of the heat are 51, 23, 9, 4, 1 and 10%, with 2% above 600. By branch, counted from the lowest at each wavevector, the first 6 carry 12, 23, 15, 3, 2 and 2%, and the other 24 together 42%.", "These are the 8 modes with the largest shares of the heat on this mesh of 810 wavevectors, each with its number of equivalent wavevectors, its frequency, speed and lifetime, and their joint share: branch 3 at q = (1/9, 0, 0), ×4, 42 cm⁻¹, 6.1 km/s, 3.5 ps, 4.6%; branch 3 at q = (1/9, 1/9, 0), ×4, 58 cm⁻¹, 5.8 km/s, 2.7 ps, 2.8%; branch 3 at q = (0, 0, 1/5), ×2, 51 cm⁻¹, 5.8 km/s, 3.6 ps, 2.7%; branch 2 at q = (1/9, 0, 0), ×4, 23 cm⁻¹, 3.3 km/s, 7.1 ps, 2.7%; branch 2 at q = (1/9, 1/9, 0), ×4, 33 cm⁻¹, 3.4 km/s, 5.0 ps, 1.8%; branch 1 at q = (1/9, 0, 1/5), ×8, 33 cm⁻¹, 2.9 km/s, 2.8 ps, 1.7%; branch 2 at q = (1/9, 0, 1/5), ×8, 34 cm⁻¹, 3.0 km/s, 2.4 ps, 1.6%; branch 2 at q = (1/9, 1/9, 1/5), ×8, 42 cm⁻¹, 3.2 km/s, 2.3 ps, 1.5%. The modes nearest Γ also stand for the longer waves that the mesh misses, so their shares, and those of the lowest frequencies, depend on the mesh. The four-phonon rates are sampled at random, so the lifetime and share of a mode that is scattered mostly that way can be far off.", "It would be 27% higher without four-phonon scattering, the same with one isotope of each element, and 1% lower by relaxation times, which treat every collision as resisting the flow. Tunnelling between modes gives 42% of it, or 0.59 W/(m K), which is left out of the shares of the heat above. Our own correction for the longest sound waves, which phono3py's mesh samples poorly, gives 5% of the conductivity. In grains of 100 nm, whose walls scatter every phonon, it is 1.38 W/(m K), or 97% as much. That includes 0.59 W/(m K) of tunnelling, which was calculated again with the walls' scattering added to the modes' widths. Of the heat in those grains, tunnelling aside, half is carried below 106 cm⁻¹ and nine tenths below 552, and the lowest three branches carry 49%. With tunnelling, the conductivity within such a grain is 1.30 W/(m K) along a, 1.30 along b and 1.53 along c. Tunnelling isn't calculated again for the mean values without four-phonon scattering and with one isotope of each element, but is held at 0.59 W/(m K).", "By the fitted force constants, the lowest optical mode at Γ is 60 cm⁻¹, with 93% of its kinetic energy on O (50% on O1 and 43% on O2); and the lowest mode of the waves that double the cell, at q = (1/2, 1/2, 0), is 39 cm⁻¹, with 68% of its kinetic energy on O (35% on O2 and 33% on O1) and 32% on Sr. Under 40 cm⁻¹ the fit can be off by tens of cm⁻¹, and can hide a weak instability. A mode can be low because its atoms are heavy, so these shares needn't show which atom is held most loosely.", "At 600 K its phonons are strongly damped. Heat then also shifts their frequencies, which is left out, and can change the value by a third or more.", "A separate calculation of its harmonic spectrum, by frozen waves, found no imaginary mode at its own wavevectors.", "The remaining notes are on the crystal's structure and ground state.", "In its magnetic order, a distortion shifts atoms by up to 0.04 Å, which is averaged out in the structure that is given.", "The crystal has moments on Rh, which has no U, and in our tests on such compounds the gap in r²SCAN+U was typically a third of HSE06's.", "The ground state leaves out spin–orbit coupling, which is strong on Rh, and can change or remove the moments, and with them the order and any gap."]}, "run_times": {"this_property": ["Drawing of randomly displaced supercells: 3 s on 4 vCPUs (AMD EPYC).", "r²SCAN+U single point, 36 runs (spin-polarised): from 71 s (120 atoms, 6 k-points) to 9.3 min (200 atoms, 9 k-points) on 16 vCPUs (AMD EPYC), summing to 90 min.", "PBEsol+U single point, 8 runs (40 atoms, spin-polarised): from 9 s (24 k-points) to 32 s (96 k-points) on 16 vCPUs (AMD EPYC), summing to 2.0 min.", "PBEsol+U search for the lowest filling of the orbitals (40 atoms, 6 k-points, spin-polarised, light settings): 55 s on 4 vCPUs (AMD EPYC).", "PBEsol+U relaxation (40 atoms, 54 k-points, spin-polarised, 7 steps): 49 s on 16 vCPUs (AMD EPYC).", "PBEsol+U single point with band energies, 3 runs (40 atoms, 90 k-points, spin-polarised): from 28 s (bands at 15 k-points) to 86 s (bands at 105 k-points) on 16 vCPUs (AMD EPYC), summing to 2.9 min.", "PBEsol+U DFPT permittivity and Born charges with their ground state (40 atoms, 90 k-points, further k-points of its own for the field's response, spin-polarised): 11 min on 16 vCPUs (AMD EPYC).", "phono3py and FourPhonon, phonon Boltzmann transport with three-phonon scattering and randomly sampled four-phonon processes, after a fit of force constants to given forces (10 atoms, 810 three-phonon q-points): 2.7 min on 16 vCPUs (Intel Xeon).", "Together these used 29 vCPU-hours."]}}